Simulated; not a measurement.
{"formula": "FeCl2", "space_group": "C2/m", "property": "dielectric response", "method": {"name": "r²SCAN+U+rVV10 (U = 2.5 eV on Fe) finite displacements for the vibrations and the Born charges, by forces and Berry phases, and HSE06 perturbation theory for the electronic permittivity, at 0 K, in its magnetic order", "program": "dft", "known_error": "In our tests of this method on magnetic insulators in which HSE06 gave a value, most of them with a U, the electronic permittivity was typically 5% from the measured one (12 crystals, whose mean errors reached 10%), and the static one typically 7% (15, many measured at room temperature, whose mean errors reached 21%), but no tested crystal was made of layers or chains."}, "notes": ["Perturbation theory here doesn't take r²SCAN with spin, so the electronic permittivity is HSE06's, on the same structure.", "The indices and the reflectance, at normal incidence, hold well below the gap and above the vibrations, and the polarisability is by Clausius and Mossotti's relation. A single permittivity is a mean over directions, and the single index and the reflectance follow from the mean electronic permittivity. The principal indices are listed lowest first, and the birefringence is their spread.", "Tensors have x along a and y in the plane of a and b, and a Born tensor is that of the atom at its site's listed position, with a row for each direction of the field.", "The listed frequencies are harmonic, at Γ and transverse, with each degenerate set given once. Stability away from Γ wasn't calculated.", "The remaining notes are on the crystal's structure and ground state.", "In our tests on five chlorides and bromides, the gap in r²SCAN with a U was up to 1.5 eV too narrow.", "r²SCAN+U+rVV10 can choose the wrong magnetic order, or give one to a crystal that really has none.", "With a U, an order of the d orbitals can distort a crystal far more than it really does."], "caution": "The crystal's structure or ground state is in some doubt; see the notes after the results.", "values": {"static_permittivity": 6.1, "electronic_permittivity": 3.34, "ionic_permittivity": 2.76, "refractive_index": 1.83, "principal_refractive_indices": [1.703, 1.877, 1.9], "birefringence": 0.197, "reflectance_below_the_gap": 0.086, "electronic_polarisability_Å3_per_formula_unit": 6.79, "static_permittivity_tensor": [[6.85, 0, -0.07], [0, 7.9, 0], [-0.07, 0, 3.56]], "electronic_permittivity_tensor": [[3.52, 0, 0.01], [0, 3.61, 0], [0.01, 0, 2.9]], "born_charges_e": [{"site": "Fe", "mean": 2.09, "tensor": [[2.32, 0, 0.07], [0, 2.58, 0], [0.04, 0, 1.38]]}, {"site": "Cl", "mean": -1.05, "tensor": [[-1.16, 0, -0.04], [0, -1.29, 0], [-0.02, 0, -0.69]]}], "infrared_active_frequencies_cm-1": [194, 196, 269], "permittivity_that_each_adds": [1.43, 1.09, 0.24], "other_optical_frequencies_cm-1": [113, 157, 251], "highest_polar_longitudinal_frequency_cm-1": 302}, "measured": ["Measured on FeCl2 (lawrencite, R-3m): refractive index 1.567 (at 589 nm).", "Measured on FeCl2 (lawrencite, R-3m): refractive index 1.6 (at 589 nm, rounded)."], "structure": {"cell": {"a": 6.283, "b": 3.543, "c": 6.211, "beta": 110.33}, "sites": [["Fe", "2a", 0, 0, 0], ["Cl", "4i", 0.2529, 0, 0.7629]], "relaxed_in": "r²SCAN+U+rVV10 (U = 2.5 eV on Fe)", "starting_structure": "a calculated one from the Materials Project"}, "ground_state": {"method": "r²SCAN+U+rVV10", "program": "dft", "energy_above_hull_meV_per_atom": 0, "magnetic_order": "antiferromagnetic"}, "notes_on_the_results": {"notes": ["Light that passes straight through the layers has indices of 1.877 and 1.900, which differ by 0.023.", "For a field straight across the layers the static permittivity is 3.56. Of the 2.76 that the ions add to the mean permittivity, 1.43 comes from the vibration at 194 cm⁻¹ (kinetic energy 56% Fe and 44% Cl), 1.09 from that at 196 cm⁻¹ (56% Fe and 44% Cl) and 0.24 from that at 269 cm⁻¹ (56% Fe and 44% Cl). The polar vibrations' mean frequency, weighted by what each adds and taken over inverse squares, is 199 cm⁻¹.", "The lowest optical vibration's kinetic energy is 100% Cl, and the highest one's 56% Fe and 44% Cl.", "The structure's symmetry forbids piezoelectricity.", "For comparison, the crystal was relaxed again and calculated wholly in PBEsol, with a U of 3.5 eV on Fe, without dispersion forces. Its volume there is 6.8% larger. Its gap on the k-mesh is then 2.42 eV. That gives a mean electronic permittivity of 3.41 and a static one of 6.02, with the lowest vibration at 136 cm⁻¹. That relaxation, and any run in PBEsol with phonons or Berry phases, count in this record's times, but not in its values.", "The remaining notes are on the crystal's structure and ground state.", "The crystal's relaxation began in space group R-3m with 3 atoms in the primitive cell, and didn't keep that symmetry.", "Learned potentials relaxed some other structures of this formula and put them higher, and DFT didn't calculate them, so one may still be lower."]}, "run_times": {"this_property": ["r²SCAN+U+rVV10 finite-difference Γ-point phonons with their ground state (6 atoms, 128 k-points, spin-polarised): 66 s on 16 vCPUs (Intel Xeon).", "r²SCAN+U+rVV10 single point with Berry-phase polarisation, 4 runs (6 atoms, 192 k-points, spin-polarised): 8 to 16 s each on 4 vCPUs (Intel Xeon), summing to 56 s.", "r²SCAN+U+rVV10 single point with Berry-phase polarisation, 3 runs (6 atoms, 192 k-points, spin-polarised): 26 to 40 s each on 16 vCPUs (Intel Xeon), summing to 94 s.", "HSE06 single point (6 atoms, 36 k-points, spin-polarised): 65 s on 16 vCPUs (Intel Xeon).", "HSE06 DFPT permittivity and Born charges with their ground state (6 atoms, 36 k-points, 144-point k-mesh for the field's response in a reduced basis, 240-point k-mesh for the sum of the electric susceptibility, 16-point k-mesh for the exact exchange in that response, spin-polarised): 17 min on 32 vCPUs (Intel Xeon).", "PBEsol+U single point, 4 runs (6 atoms, spin-polarised): from 3 s (36 k-points, light settings) to 5 s (80 k-points) on 4 vCPUs (Intel Xeon), summing to 15 s.", "PBEsol+U search for the lowest filling of the orbitals, 2 runs (6 atoms, 16 k-points, spin-polarised, light settings): 2 to 7 s each on 4 vCPUs (Intel Xeon).", "PBEsol+U relaxation, 2 runs (6 atoms, 80 k-points, spin-polarised): 7 s (2 steps) and 17 s (9 steps) on 4 vCPUs (Intel Xeon).", "PBEsol+U relaxation (6 atoms, 288 k-points, spin-polarised, 2 steps): 6 s on 16 vCPUs (Intel Xeon).", "PBEsol+U single point with band energies (6 atoms, 288 k-points, bands at 141 k-points, spin-polarised): 12 s on 16 vCPUs (Intel Xeon).", "PBEsol+U single point with band energies (6 atoms, 288 k-points, bands at 20 k-points, spin-polarised): 8 s on 4 vCPUs (Intel Xeon).", "PBEsol+U DFPT Γ-point phonons, permittivity and Born charges with their ground state (6 atoms, 120 k-points, 320-point k-mesh for the field's response in a reduced basis, 1,152-point k-mesh for the sum of the electric susceptibility, spin-polarised): 2.6 min on 16 vCPUs (Intel Xeon).", "Together these used 11 vCPU-hours."]}}